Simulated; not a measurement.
{"material": "amorphous SiO₂/largely crystalline HfO₂ with an oxide layer of 50% Ba and 50% Sc", "family": "dipole layers between amorphous silica and largely crystalline hafnia", "design": {"dopant": "Sc", "codopant": "Ba", "share": 50}, "added_cations_1e14_per_cm2": {"Ba": 3.63, "Sc": 3.63}, "method": "Learned potentials made this structure. NEP89 quenched the two films, and PET-MAD relaxed them, and then, with every mass set to 25 u, melted the middle of the stack at 5000 K, held it at 3200 K for 4.5 ps, cooled it to 1400 K in 9 ps and then to 100 K, and relaxed it. r²SCAN at 500 eV (PAW, Γ point, dipole correction) then relaxed it for up to 12 steps, towards 0.12 eV/Å. Atoms tagged 0 stayed where the potentials put them, and those tagged 2 moved as one body. The undoped stacks' and crystalline oxides' values were calculated beforehand in the DFT code, with the same PAW files. A threshold shift is the vacuum step of a blank, which is the same stack with a layer of HfO₂, less this stack's.", "check_against_measurements": "This method missed its check: for six elements, differences between mean shifts were 0.32 V off, where 0.25 was allowed and predicting no change gives 0.44. That supports a large change's direction, and not its size. The other quantities are unchecked. No measured shift was compared for Ba. Measured with Sc alone, in other stacks: −0.05 V for a whole film of its oxide, with fixed charge taken out (Adachi et al., ECS Transactions 11(4), 157, 2007).", "limits": "There is no silicon channel, gate metal or fixed charge, and the layer was put at the interface by hand. The potentials have no explicit long-range electrostatics. PET-MAD's energies favour large dipoles more than r²SCAN's do, so it probably exaggerates differences between layers. The slab's free faces can set its gap. The melt's height is fixed by an assumed volume for each oxide, which the added thickness mostly repeats.", "note": "This is one small glass. Its step scatters from glass to glass by 0.6 to 1.2 V, depending on the layer, so only the mean of many is a prediction. A state's shares are as the DFT code divides it among the atoms, and another division would give other shares.", "zero_of_the_shifts": "The blank only adds HfO₂ to HfO₂, which should shift nothing, yet its vacuum step lies 0.26 ± 0.05 V from that of the stack with no layer, for an unknown cause. So the zero of these shifts is unsure by about that much, and those from the blank were mostly more negative than the measured ones.", "threshold_shift_of_all_cells_V": {"mean": -0.88, "standard_error": 0.081, "cells": 128, "mean_from_the_stack_with_no_layer": -0.615}, "r2SCAN": {"vacuum_step_hafnia_less_silica_eV": 0.329, "slab_gap_eV": 3.758, "highest_filled_state_shares": {"O": 0.95, "Si": 0.0, "Hf": 0.05, "Ba": 0.0, "Sc": 0.0}, "lowest_empty_state_shares": {"O": 0.61, "Si": 0.18, "Hf": 0.17, "Ba": 0.02, "Sc": 0.02}, "threshold_shift_V": -1.245, "largest_force_left_eV_per_angstrom": 0.037, "dopants": {"Ba": {"effective_coordination_number": 6.8, "oxygen_bond_angstrom": 2.803, "share_of_its_oxygens_on_Si": 0.54, "share_of_its_oxygens_on_Hf": 0.46}, "Sc": {"effective_coordination_number": 4.87, "oxygen_bond_angstrom": 2.078, "share_of_its_oxygens_on_Si": 0.26, "share_of_its_oxygens_on_Hf": 0.68}}, "Si_O_Si_bridges": 44, "oxygens_on_one_Si": 8, "O_O_bonds": 0}, "structure_from_the_learned_potentials": {"cell_angstrom": [10.5, 10.5, 30.0], "elements": "O O O O O O O O O O Si O O Si O Si O Si Si Si O O Si O Si Si O O O O O O O O O Si Si Si Si O O O O Si Si Si Si O O O O O O Si O Si Si Si O Si Si O O O Si O O O O O O O O O Hf O O Hf O O O O Hf Hf O Hf Hf O O O O O O O Hf Hf Hf O O O Hf O O O O Hf O O O O O Hf Hf O O O O Hf O O O Hf Hf O O Hf Hf O O O Hf O Hf O O Hf Hf O Hf O Hf O O O O O O Ba O Sc O O Sc Ba O O O O Sc Ba Ba Sc", "tags": "111111010110011001101100110001111110100000001100101011010100010101000000212212122222111121121111122112211112221212222211212122112222211111212211111111111111111111", "positions_angstrom": [[1.552, 4.529, 11.569], [5.573, 6.989, 13.777], [9.477, 9.868, 11.209], [1.385, 0.348, 10.362], [9.542, 4.969, 11.613], [10.307, 3.337, 13.418], [4.453, 9.65, 7.151], [0.399, 8.024, 12.456], [8.537, 1.467, 6.703], [8.724, 7.266, 10.973], [2.422, 3.865, 10.384], [7.376, 3.233, 5.39], [0.946, 4.693, 7.392], [5.238, 3.432, 13.797], [5.837, 0.213, 11.038], [6.876, 3.673, 9.313], [5.668, 2.308, 6.915], [4.942, 0.566, 12.39], [2.235, 1.134, 11.512], [7.638, 4.477, 6.431], [7.456, 4.82, 10.306], [6.993, 2.134, 9.842], [7.037, 1.801, 6.175], [3.736, 7.984, 9.21], [0.651, 2.022, 14.082], [10.432, 10.275, 9.921], [4.227, 7.091, 6.804], [0.634, 2.072, 6.983], [2.06, 8.692, 7.285], [8.34, 8.554, 13.288], [4.532, 4.711, 13.024], [3.267, 5.176, 9.764], [9.994, 1.095, 14.675], [1.156, 1.362, 12.668], [2.893, 6.936, 13.079], [10.15, 5.696, 7.415], [1.356, 7.236, 13.547], [1.544, 3.213, 7.721], [5.978, 0.838, 9.562], [6.539, 0.26, 5.798], [0.088, 8.867, 9.117], [5.784, 6.479, 8.78], [7.687, 3.846, 7.929], [4.573, 2.698, 8.041], [4.428, 6.341, 12.847], [4.368, 6.509, 9.735], [0.469, 8.68, 7.535], [9.09, 5.178, 6.29], [4.784, 6.67, 11.275], [5.279, 3.87, 8.955], [5.627, 10.229, 13.552], [10.352, 9.984, 6.759], [3.032, 2.526, 11.106], [9.334, 8.401, 12.034], [9.738, 0.863, 8.89], [0.302, 4.604, 12.553], [5.798, 6.813, 7.173], [8.815, 5.754, 10.378], [4.536, 1.378, 8.996], [9.944, 0.983, 7.289], [3.575, 8.362, 7.621], [0.564, 5.762, 13.667], [6.461, 5.6, 6.344], [3.419, 0.178, 12.063], [6.073, 9.755, 7.014], [5.171, 2.135, 12.762], [9.519, 5.755, 8.908], [6.605, 8.215, 6.862], [3.15, 3.108, 7.38], [6.627, 10.364, 8.43], [1.504, 2.949, 9.308], [10.481, 7.232, 7.018], [4.714, 1.307, 22.793], [1.22, 7.801, 15.044], [1.212, 8.028, 24.183], [1.21, 9.282, 22.599], [1.128, 6.883, 18.332], [6.461, 5.444, 23.082], [9.853, 2.794, 20.178], [1.214, 6.557, 22.795], [6.46, 4.069, 24.552], [8.208, 9.284, 22.6], [9.962, 5.445, 23.082], [4.714, 2.776, 24.184], [5.244, 8.214, 16.356], [0.957, 6.296, 16.513], [0.159, 3.193, 18.231], [10.184, 7.84, 20.477], [8.211, 6.56, 22.792], [10.057, 5.331, 21.052], [2.451, 7.902, 20.648], [1.215, 4.031, 22.603], [7.842, 6.138, 19.921], [6.966, 0.059, 20.921], [4.716, 6.374, 17.081], [3.048, 0.683, 18.871], [1.177, 6.278, 20.264], [2.964, 1.629, 24.61], [2.961, 4.07, 24.561], [9.792, 1.382, 18.053], [8.483, 4.29, 20.363], [9.957, 1.63, 24.61], [2.964, 6.88, 24.61], [7.776, 8.44, 18.629], [8.917, 4.377, 18.297], [3.293, 3.935, 19.59], [2.227, 2.412, 18.101], [6.461, 9.32, 24.558], [8.212, 1.312, 22.784], [4.712, 6.559, 22.791], [4.801, 0.928, 17.818], [9.959, 0.194, 23.083], [5.784, 1.135, 19.767], [6.46, 6.878, 24.609], [9.962, 6.88, 24.608], [4.718, 9.283, 22.598], [4.709, 4.032, 22.601], [2.961, 0.194, 23.082], [4.75, 9.757, 19.566], [3.051, 5.433, 20.916], [1.211, 1.307, 22.799], [4.506, 8.059, 20.579], [4.713, 8.028, 24.182], [9.871, 10.468, 20.879], [2.962, 9.321, 24.551], [8.212, 2.778, 24.179], [8.734, 1.183, 19.78], [7.152, 2.711, 20.049], [8.212, 4.036, 22.597], [6.466, 1.627, 24.607], [8.211, 8.029, 24.184], [9.96, 4.072, 24.554], [6.464, 0.192, 23.082], [4.629, 7.011, 18.898], [2.6, 0.192, 20.845], [1.085, 9.397, 20.423], [8.094, 8.143, 20.617], [4.286, 4.344, 17.95], [1.212, 2.78, 24.187], [7.253, 0.721, 18.405], [2.963, 5.442, 23.087], [9.957, 9.321, 24.555], [0.747, 4.295, 16.613], [1.374, 4.425, 19.336], [4.507, 3.23, 15.222], [1.514, 9.965, 18.531], [1.868, 2.44, 14.993], [8.081, 1.192, 13.042], [4.07, 2.194, 20.099], [6.294, 9.562, 17.566], [6.832, 3.553, 14.114], [7.352, 9.78, 15.916], [8.144, 6.357, 17.9], [8.066, 5.789, 14.312], [2.981, 5.755, 16.161], [6.314, 7.648, 21.219], [6.613, 5.704, 16.79], [9.44, 6.722, 16.421], [2.815, 3.61, 16.293], [6.531, 2.946, 16.902], [9.958, 9.721, 16.472], [6.293, 8.748, 14.608]]}, "structure_after_r2SCAN": {"cell_angstrom": [10.5, 10.5, 30.0], "elements": "O O O O O O O O O O Si O O Si O Si O Si Si Si O O Si O Si Si O O O O O O O O O Si Si Si Si O O O O Si Si Si Si O O O O O O Si O Si Si Si O Si Si O O O Si O O O O O O O O O Hf O O Hf O O O O Hf Hf O Hf Hf O O O O O O O Hf Hf Hf O O O Hf O O O O Hf O O O O O Hf Hf O O O O Hf O O O Hf Hf O O Hf Hf O O O Hf O Hf O O Hf Hf O Hf O Hf O O O O O O Ba O Sc O O Sc Ba O O O O Sc Ba Ba Sc", "tags": "111111010110011001101100110001111110100000001100101011010100010101000000212212122222111121121111122112211112221212222211212122112222211111212211111111111111111111", "positions_angstrom": [[1.549, 4.548, 11.516], [5.569, 6.922, 13.754], [9.48, 9.89, 11.182], [1.42, 0.338, 10.277], [9.566, 5.061, 11.613], [10.329, 3.392, 13.397], [4.453, 9.65, 7.151], [0.394, 7.987, 12.298], [8.537, 1.467, 6.703], [8.668, 7.304, 10.883], [2.439, 3.879, 10.369], [7.376, 3.233, 5.39], [0.946, 4.693, 7.392], [5.304, 3.432, 13.626], [5.814, 0.15, 10.994], [6.876, 3.673, 9.313], [5.668, 2.308, 6.915], [4.918, 0.542, 12.33], [2.228, 1.154, 11.44], [7.638, 4.477, 6.431], [7.468, 4.812, 10.304], [6.989, 2.13, 9.82], [7.037, 1.801, 6.175], [3.736, 7.984, 9.21], [0.708, 2.066, 13.982], [10.444, 10.283, 9.909], [4.227, 7.091, 6.804], [0.634, 2.072, 6.983], [2.06, 8.692, 7.285], [8.337, 8.535, 13.197], [4.55, 4.681, 12.847], [3.275, 5.195, 9.744], [10.106, 1.136, 14.657], [1.079, 1.411, 12.517], [2.923, 6.938, 12.894], [10.15, 5.696, 7.415], [1.41, 7.282, 13.394], [1.544, 3.213, 7.721], [5.978, 0.838, 9.562], [6.539, 0.26, 5.798], [0.088, 8.867, 9.117], [5.784, 6.479, 8.78], [7.687, 3.846, 7.929], [4.573, 2.698, 8.041], [4.455, 6.318, 12.768], [4.378, 6.519, 9.726], [0.469, 8.68, 7.535], [9.09, 5.178, 6.29], [4.877, 6.69, 11.228], [5.279, 3.87, 8.955], [5.563, 10.19, 13.491], [10.352, 9.984, 6.759], [3.054, 2.54, 11.065], [9.327, 8.404, 11.944], [9.738, 0.863, 8.89], [0.331, 4.643, 12.53], [5.798, 6.813, 7.173], [8.804, 5.773, 10.366], [4.536, 1.378, 8.996], [9.944, 0.983, 7.289], [3.575, 8.362, 7.621], [0.654, 5.802, 13.623], [6.461, 5.6, 6.344], [3.382, 0.185, 12.018], [6.073, 9.755, 7.014], [5.188, 2.107, 12.647], [9.519, 5.755, 8.908], [6.605, 8.215, 6.862], [3.15, 3.108, 7.38], [6.627, 10.364, 8.43], [1.504, 2.949, 9.308], [10.481, 7.232, 7.018], [4.889, 1.385, 22.493], [1.326, 7.928, 14.852], [1.387, 8.106, 23.883], [1.384, 9.36, 22.3], [1.225, 6.958, 18.052], [6.635, 5.522, 22.783], [9.991, 2.882, 19.924], [1.389, 6.635, 22.495], [6.635, 4.147, 24.253], [8.383, 9.362, 22.3], [10.136, 5.523, 22.783], [4.888, 2.855, 23.885], [5.366, 8.313, 16.196], [1.058, 6.343, 16.252], [0.287, 3.254, 17.984], [10.343, 7.919, 20.2], [8.386, 6.638, 22.493], [10.206, 5.41, 20.754], [2.611, 7.968, 20.346], [1.39, 4.109, 22.303], [7.994, 6.228, 19.656], [7.139, 0.15, 20.638], [4.83, 6.433, 16.828], [3.206, 0.745, 18.591], [1.322, 6.349, 19.995], [3.138, 1.707, 24.31], [3.136, 4.148, 24.261], [9.934, 1.447, 17.83], [8.628, 4.377, 20.087], [10.132, 1.708, 24.31], [3.138, 6.958, 24.311], [7.95, 8.533, 18.337], [9.034, 4.446, 18.012], [3.411, 3.997, 19.333], [2.348, 2.479, 17.852], [6.636, 9.398, 24.258], [8.387, 1.39, 22.484], [4.886, 6.637, 22.491], [4.968, 1.041, 17.561], [10.134, 0.272, 22.784], [5.925, 1.239, 19.529], [6.635, 6.956, 24.31], [10.136, 6.958, 24.309], [4.892, 9.361, 22.298], [4.884, 4.11, 22.302], [3.136, 0.272, 22.783], [4.93, 9.832, 19.27], [3.209, 5.505, 20.626], [1.385, 1.385, 22.5], [4.666, 8.142, 20.305], [4.888, 8.106, 23.883], [10.04, 10.543, 20.586], [3.137, 9.399, 24.252], [8.386, 2.856, 23.879], [8.873, 1.269, 19.55], [7.273, 2.814, 19.794], [8.386, 4.114, 22.297], [6.641, 1.705, 24.308], [8.386, 8.107, 23.884], [10.135, 4.15, 24.254], [6.639, 0.27, 22.782], [4.79, 7.07, 18.64], [2.768, 0.255, 20.548], [1.251, 9.462, 20.141], [8.258, 8.235, 20.344], [4.407, 4.431, 17.699], [1.386, 2.858, 23.887], [7.398, 0.822, 18.164], [3.137, 5.52, 22.788], [10.131, 9.4, 24.255], [0.87, 4.342, 16.354], [1.51, 4.515, 19.047], [4.633, 3.272, 15.074], [1.68, 10.021, 18.242], [2.02, 2.474, 14.753], [8.06, 1.071, 13.22], [4.198, 2.262, 19.823], [6.417, 9.694, 17.341], [6.905, 3.546, 13.888], [7.432, 9.934, 15.631], [8.263, 6.441, 17.649], [8.111, 5.777, 14.149], [3.087, 5.822, 15.896], [6.479, 7.745, 20.921], [6.728, 5.784, 16.52], [9.54, 6.763, 16.145], [2.926, 3.678, 16.081], [6.674, 3.035, 16.706], [10.082, 9.712, 16.393], [6.355, 8.731, 14.472]]}, "run_times": ["melt and quench of 2 cells with the learned potential PET-MAD, 64 runs (162 atoms): 1,989 to 7,762 s each on 4 vCPUs (AMD EPYC, Intel Xeon).", "r²SCAN relaxation, 128 runs (162 atoms): 109 to 644 s each on 16 vCPUs (AMD EPYC, Intel Xeon).", "HSE06 single point, 4 runs (162 atoms): 524 to 730 s each on 16 vCPUs (AMD EPYC)."]}